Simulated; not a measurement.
{"series": "Reduction of V(V) with 1 × fluoride, at a net charge of q, to V(IV), with no proton", "what_changes": "the net charge q, by protons", "about": "These values are gathered from the members' own records, and the series may have further members that aren't given here. A pair of members is compared in the methods that have both. The methods disagree on it if two put it in opposite orders, each by more than any stated margin, and it's otherwise too close to tell if one is within that margin. Signs are counted likewise. A percentage is null where the mean size is within the margin. Agreement between methods doesn't show that they're right.", "quantities": [{"quantity": "standard potential against the hydrogen electrode, in V, with 12 outer waters", "methods_and_checks": ["Single points in def2-TZVPD and SMD water, with any CCSD(T) in a local approximation (DLPNO) and near its basis limit, on B3LYP-D4's structures and vibrations of the lowest forms that a learned potential proposed, at 25 °C. Any CCSD(T) has ωB97M-V's outer waters. All methods share their arrangements, which scatter by about 6 kJ/mol a solute, so small differences between members may be chance. Against 76 potentials that were measured, or follow from measured constants, ωB97M-V's values with 12 outer waters were 0.20 V off on average (34% of their mean size), with a mean error of +0.12. The other methods' average misses were: PBE0-D3(BJ) 0.19, r²SCAN-D4 0.31, CCSD(T) 0.08 (on 12). Between like-charged cases that differ only in the ion or the ligand, the 104 changes were off by 35% of their measured mean size, and 96% of the 83 of 0.2 V or more had the right sign. Within one oxidation state, the 46 changes were off by 14% of their measured mean size, and 100% of the 35 of 0.2 V or more had the right sign. The check of ωB97M-V, whose marks were 0.3 V, 50% and 85%, was passed."], "members": [{"member": "q = +1", "note": "[VOF(OH)(H₂O)₃]⁺ + e⁻ ⇌ [VOF(OH)(H₂O)₃]. Its record lists a doubt.", "ωB97M-V": 1.15, "PBE0-D3(BJ)": 0.99, "r²SCAN-D4": 0.42}, {"member": "q = 0", "note": "[VOF(OH)₂] + H₂O + e⁻ ⇌ [VOF(OH)₂(H₂O)]⁻. Its record lists a doubt.", "ωB97M-V": 0.79, "PBE0-D3(BJ)": 0.58, "r²SCAN-D4": 0.11}, {"member": "q = −1", "note": "[VO₂F(OH)]⁻ + H₂O + e⁻ ⇌ [VOF(OH)₃]²⁻.", "ωB97M-V": 0.26, "PBE0-D3(BJ)": 0.04, "r²SCAN-D4": -0.31}], "agreement": {"margin": 0.05, "all methods": {"on_each_member's_sign": {"agree": 2, "disagree": 1}, "on_each_pair's_order": {"agree": 3, "disagree": 0}}, "PBE0-D3(BJ) against ωB97M-V": {"on_each_member's_sign": {"agree": 2, "disagree": 0, "too_close_to_tell": 1}, "on_each_pair's_order": {"agree": 3, "disagree": 0}, "mean_difference": -0.197, "mean_absolute_difference_as_percent_of_the_mean_size": 26.8, "mean_absolute_difference_in_changes_between_members_as_percent_of_their_mean_size": 6.7}, "r²SCAN-D4 against ωB97M-V": {"on_each_member's_sign": {"agree": 2, "disagree": 1}, "on_each_pair's_order": {"agree": 3, "disagree": 0}, "mean_difference": -0.66, "mean_absolute_difference_as_percent_of_the_mean_size": 90.0, "mean_absolute_difference_in_changes_between_members_as_percent_of_their_mean_size": 18.0}}}, {"quantity": "standard potential against the hydrogen electrode, in V, with no outer waters", "methods_and_checks": ["Single points in def2-TZVPD and SMD water, with any CCSD(T) in a local approximation (DLPNO) and near its basis limit, on B3LYP-D4's structures and vibrations of the lowest forms that a learned potential proposed, at 25 °C. Each species' form was chosen by ωB97M-V, allowing for outer waters, and so needn't be its lowest without them, or in another method. Against 76 potentials that were measured, or follow from measured constants, ωB97M-V's values with no outer waters were 0.47 V off on average (83% of their mean size), with a mean error of +0.43. The other methods' average misses were: PBE0-D3(BJ) 0.36, r²SCAN-D4 0.27, LC-ωPBE-D3(BJ) 0.44, CCSD(T) 0.29 (on 12). Between like-charged cases that differ only in the ion or the ligand, the 104 changes were off by 29% of their measured mean size, and 99% of the 83 of 0.2 V or more had the right sign. Within one oxidation state, the 46 changes were off by 18% of their measured mean size, and 100% of the 35 of 0.2 V or more had the right sign. The check of ωB97M-V, whose marks were 0.3 V, 50% and 85%, was missed."], "members": [{"member": "q = +1", "note": "[VOF(OH)(H₂O)₃]⁺ + e⁻ ⇌ [VOF(OH)(H₂O)₃]. Its record lists a doubt.", "ωB97M-V": 1.29, "PBE0-D3(BJ)": 0.98, "r²SCAN-D4": 0.44, "LC-ωPBE-D3(BJ)": 1.11}, {"member": "q = 0", "note": "[VOF(OH)₂] + H₂O + e⁻ ⇌ [VOF(OH)₂(H₂O)]⁻. Its record lists a doubt.", "ωB97M-V": 0.56, "PBE0-D3(BJ)": 0.21, "r²SCAN-D4": -0.21, "LC-ωPBE-D3(BJ)": 0.33}, {"member": "q = −1", "note": "[VO₂F(OH)]⁻ + H₂O + e⁻ ⇌ [VOF(OH)₃]²⁻.", "ωB97M-V": -0.22, "PBE0-D3(BJ)": -0.58, "r²SCAN-D4": -0.97, "LC-ωPBE-D3(BJ)": -0.45}], "agreement": {"margin": 0.05, "all methods": {"on_each_member's_sign": {"agree": 2, "disagree": 1}, "on_each_pair's_order": {"agree": 3, "disagree": 0}}, "PBE0-D3(BJ) against ωB97M-V": {"on_each_member's_sign": {"agree": 3, "disagree": 0}, "on_each_pair's_order": {"agree": 3, "disagree": 0}, "mean_difference": -0.34, "mean_absolute_difference_as_percent_of_the_mean_size": 49.3, "mean_absolute_difference_in_changes_between_members_as_percent_of_their_mean_size": 3.3}, "r²SCAN-D4 against ωB97M-V": {"on_each_member's_sign": {"agree": 2, "disagree": 1}, "on_each_pair's_order": {"agree": 3, "disagree": 0}, "mean_difference": -0.79, "mean_absolute_difference_as_percent_of_the_mean_size": 114.5, "mean_absolute_difference_in_changes_between_members_as_percent_of_their_mean_size": 6.6}, "LC-ωPBE-D3(BJ) against ωB97M-V": {"on_each_member's_sign": {"agree": 3, "disagree": 0}, "on_each_pair's_order": {"agree": 3, "disagree": 0}, "mean_difference": -0.213, "mean_absolute_difference_as_percent_of_the_mean_size": 30.9, "mean_absolute_difference_in_changes_between_members_as_percent_of_their_mean_size": 3.3}}}]}